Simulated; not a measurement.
{"material": "amorphous Si₈₂N₁₂O₆ at 2.374 g/cm³", "family": "covalent amorphous films", "design": {"base": "Si", "second": "O", "second_percent": 6, "third": "N", "third_percent": 12, "fourth": null, "fourth_percent": 0, "packing": 97}, "nominal_atomic_percent": {"N": 12.0, "O": 6.0, "Si": 82.0}, "method": "One cell of this glass, which learned potentials quenched from the melt and DFT then relaxed. One cell's values scatter about the glass's. Springs hindered gas molecules from forming while it was hot, and where there is Si they also hinder any O from bonding to C or H. The density is an input. So fast a quench leaves far more dangling bonds than a real film has, and the composition may really crystallise or unmix. VASP then calculated the cells in r²SCAN+rVV10 at one k-point, without spin. A cell counts as relaxed if no force is over 0.15 eV/Å. A learned potential proposes how the ions follow a strain or a field, and directions in which it slides are pinned. That can leave one cell's modulus a fifth too high. The moduli are Voigt's averages, an upper bound. Neighbours are counted within 0.4 Å of the sum of their covalent radii but not across four-membered rings, and their means are over the atoms other than hydrogen. The mean bond length averages each kind of bond's median, and leaves out bonds to hydrogen. The formation energy is from the elements' crystals and molecules, whose runs had their own cutoff and k-meshes, with no correction. The electrons' responses are plain r²SCAN's. The spectrum is of independent electrons on a finer mesh, with the empty bands raised by HSE06's shift. The index is at 633 nm, from ε∞ in a finite field, with that spectrum's dispersion. A defect's absorption can pull a cell's index below √ε∞.", "check_against_measurements": {"summary": "Against measurements on deposited films, at their measured densities, this method's mean error, and its root-mean-square error in a change, were: Young's modulus 15% high and 31% (9 cases, and 4 with no value); index 31% high and 76% (10 cases, and 7 with no value); dielectric constant κ 4% low and 23% (13 cases, and 1 with no value). Over amorphous materials of all sorts, they were 1% high and 2% for 50 bond lengths, and 1% high and 13% for 53 coordination numbers. The index did no better than predicting no change. No formation energy or thermal conductivity was compared.", "properties": {"Young's modulus": {"bar": "missed, with an error in a change of 31%, against a bar of 22% and 143% for predicting no change", "least_change_taken_as_resolved": "37%"}, "dielectric constant κ": {"bar": "missed, with an error in a change of 23%, against a bar of 15% and 40% for predicting no change", "least_change_taken_as_resolved": "27%"}, "mean bond length": {"bar": "missed, with an error in a change of 2.7% among films, against a bar of 2% and 22% for predicting no change", "least_change_taken_as_resolved": "4%"}, "mean coordination number": {"bar": "missed, with an error in a change of 13% (15% among films), against a bar of 10% and 69% for predicting no change", "least_change_taken_as_resolved": "17%"}}, "failed": {"refractive index": "an error in a change of 76%, against a bar of 3.5% and 18% for predicting no change"}}, "atoms_in_the_cell": {"N": 12, "O": 6, "Si": 82}, "density_g_per_cm3": 2.374, "youngs_modulus_gpa": 123.975, "mean_coordination": 3.76, "mean_bond_length_angstrom": 2.219, "formation_energy_ev_per_atom": -0.207, "pressure_gpa": -2.413, "bulk_modulus_gpa": 74.727, "shear_modulus_gpa": 50.664, "hse06_gap_between_levels_at_gamma_ev": 0.201, "failures": ["It gave no response to a field. Its gap in r²SCAN is under 0.25 eV, which is too narrow for a finite field."], "structure_from_the_learned_potential": {"cubic_cell_side_angstrom": 12.154, "positions_angstrom": {"N": [[10.26, 3.274, 5.538], [2.252, 5.566, 8.511], [4.451, 0.684, 7.039], [2.765, 2.769, 8.135], [10.18, 4.019, 8.794], [0.009, 2.266, 7.594], [2.311, 8.48, 3.377], [0.657, 3.612, 9.864], [12.012, 4.921, 7.072], [1.97, 9.972, 0.948], [3.2, 3.976, 10.693], [1.775, 0.297, 8.879]], "O": [[6.704, 5.046, 2.676], [9.013, 5.827, 1.844], [8.501, 6.78, 9.237], [5.538, 7.19, 1.739], [7.676, 7.444, 3.316], [8.682, 5.221, 4.432]], "Si": [[0.752, 11.617, 3.941], [11.881, 3.416, 6.263], [1.543, 6.974, 3.884], [3.644, 2.295, 11.115], [2.425, 4.849, 12.073], [11.876, 2.59, 2.703], [5.124, 7.761, 5.092], [4.297, 11.186, 3.609], [4.358, 5.619, 5.813], [1.225, 3.232, 4.455], [3.75, 6.402, 8.118], [5.542, 9.723, 8.455], [5.567, 1.629, 9.824], [9.551, 9.815, 1.37], [3.091, 11.131, 0.198], [3.236, 0.49, 1.988], [8.702, 6.568, 10.898], [5.397, 6.577, 9.913], [10.522, 1.597, 11.029], [10.834, 11.979, 5.097], [11.158, 8.696, 2.738], [4.484, 2.312, 1.191], [8.037, 5.873, 3.121], [12.142, 6.626, 2.157], [8.668, 3.131, 8.874], [7.97, 1.518, 3.013], [10.423, 5.449, 1.138], [7.208, 3.099, 10.826], [6.045, 8.82, 10.622], [2.038, 1.122, 5.234], [6.602, 0.154, 11.493], [0.869, 6.166, 7.646], [11.575, 7.553, 8.953], [8.156, 11.246, 2.774], [2.09, 0.457, 10.645], [3.335, 8.733, 8.224], [10.157, 2.022, 4.248], [10.209, 9.405, 8.056], [8.887, 8.936, 6.185], [9.56, 10.053, 10.213], [7.114, 6.524, 8.323], [1.055, 9.116, 11.869], [7.425, 4.401, 7.36], [10.486, 5.452, 7.767], [4.401, 2.294, 7.759], [10.683, 7.953, 4.965], [1.383, 9.115, 9.552], [8.719, 0.063, 10.378], [6.426, 1.843, 4.871], [1.606, 1.535, 7.633], [5.703, 5.573, 1.449], [7.551, 0.355, 6.441], [3.703, 4.438, 1.876], [11.138, 6.323, 11.1], [9.198, 4.623, 5.871], [6.674, 5.304, 11.414], [8.721, 10.95, 5.035], [5.614, 3.657, 6.214], [3.32, 9.285, 4.575], [10.846, 3.222, 0.654], [8.283, 8.746, 11.628], [2.016, 9.66, 6.514], [2.231, 3.997, 9.248], [6.848, 1.963, 0.833], [4.372, 0.696, 5.264], [11.192, 10.304, 11.851], [0.245, 4.285, 11.413], [0.085, 0.26, 11.903], [9.079, 0.853, 8.191], [0.666, 7.767, 5.942], [5.329, 10.41, 0.037], [6.062, 10.293, 2.315], [1.086, 6.845, 0.094], [11.462, 2.864, 9.104], [0.966, 11.032, 8.246], [6.679, 8.322, 6.832], [5.752, 12.061, 7.92], [10.983, 11.612, 7.447], [0.848, 0.729, 1.956], [1.301, 9.678, 2.581], [2.8, 4.994, 4.085], [6.161, 8.053, 3.01]]}}, "structure_relaxed_by_dft": {"cubic_cell_side_angstrom": 12.154, "positions_angstrom": {"N": [[10.253, 3.292, 5.525], [2.223, 5.579, 8.496], [4.447, 0.663, 7.065], [2.755, 2.784, 8.116], [10.153, 3.996, 8.781], [12.148, 2.269, 7.574], [2.335, 8.5, 3.339], [0.65, 3.589, 9.832], [11.989, 4.941, 7.044], [1.954, 10.002, 0.916], [3.186, 4.009, 10.694], [1.765, 0.311, 8.887]], "O": [[6.667, 5.081, 2.748], [9.001, 5.685, 1.906], [8.517, 6.688, 9.229], [5.54, 7.215, 1.741], [7.708, 7.468, 3.264], [8.639, 5.295, 4.536]], "Si": [[0.77, 11.625, 3.94], [11.881, 3.425, 6.247], [1.559, 7.005, 3.907], [3.673, 2.327, 11.098], [2.398, 4.894, 12.066], [11.899, 2.607, 2.714], [5.126, 7.764, 5.092], [4.313, 11.203, 3.592], [4.36, 5.621, 5.798], [1.246, 3.231, 4.457], [3.729, 6.406, 8.129], [5.62, 9.696, 8.425], [5.573, 1.653, 9.805], [9.559, 9.843, 1.348], [3.115, 11.146, 0.182], [3.267, 0.498, 1.956], [8.68, 6.573, 10.901], [5.412, 6.55, 9.912], [10.493, 1.59, 11.048], [10.846, 11.991, 5.103], [11.186, 8.745, 2.748], [4.512, 2.325, 1.182], [8.029, 5.876, 3.175], [12.115, 6.641, 2.251], [8.639, 3.101, 8.888], [7.991, 1.518, 3.038], [10.451, 5.423, 1.247], [7.201, 3.086, 10.852], [6.061, 8.802, 10.604], [2.055, 1.119, 5.243], [6.579, 0.168, 11.495], [0.838, 6.188, 7.627], [11.574, 7.552, 8.96], [8.171, 11.26, 2.783], [2.107, 0.499, 10.646], [3.391, 8.758, 8.235], [10.16, 2.027, 4.242], [10.191, 9.404, 8.044], [8.904, 8.916, 6.153], [9.541, 10.054, 10.189], [7.116, 6.455, 8.313], [1.01, 9.125, 11.869], [7.352, 4.316, 7.38], [10.442, 5.415, 7.729], [4.404, 2.303, 7.748], [10.704, 7.889, 4.943], [1.426, 9.117, 9.558], [8.687, 0.055, 10.396], [6.426, 1.835, 4.868], [1.602, 1.551, 7.633], [5.692, 5.586, 1.487], [7.527, 0.312, 6.391], [3.69, 4.438, 1.874], [11.119, 6.279, 11.092], [9.125, 4.571, 5.925], [6.683, 5.29, 11.453], [8.744, 10.938, 5.03], [5.573, 3.633, 6.167], [3.329, 9.311, 4.559], [10.892, 3.224, 0.64], [8.297, 8.746, 11.623], [2.063, 9.681, 6.53], [2.221, 3.999, 9.235], [6.881, 1.947, 0.855], [4.381, 0.677, 5.28], [11.176, 10.345, 11.814], [0.246, 4.28, 11.38], [0.098, 0.285, 11.905], [9.021, 0.805, 8.179], [0.692, 7.828, 5.948], [5.342, 10.399, 0.016], [6.082, 10.315, 2.299], [1.031, 6.864, 0.143], [11.445, 2.851, 9.087], [0.966, 11.035, 8.251], [6.725, 8.267, 6.819], [5.778, 12.022, 7.914], [10.969, 11.609, 7.457], [0.883, 0.754, 1.959], [1.308, 9.705, 2.56], [2.789, 5.009, 4.078], [6.181, 8.079, 3.007]]}}, "run_times": ["melt and quenches on learned NEPs in LAMMPS, and an anneal on PET-MAD-S 1.6, 6 runs (100 atoms): 4,284 to 5,657 s each on 4 vCPUs (AMD EPYC).", "r²SCAN+rVV10 relaxation in VASP, 6 runs (100 atoms): 485 to 2,150 s each on 16 vCPUs (AMD EPYC).", "r²SCAN response to a field in VASP, 2 runs (100 atoms): 1,796 to 2,645 s each on 16 vCPUs (AMD EPYC, Intel Xeon).", "r²SCAN+rVV10 force constants in VASP, 2 runs (100 atoms): 758 to 981 s each on 16 vCPUs (AMD EPYC, Intel Xeon).", "r²SCAN+rVV10 elastic constants in VASP, 6 runs (100 atoms): 976 to 1,492 s each on 16 vCPUs (AMD EPYC, Intel Xeon).", "HSE06 levels in VASP, 4 runs (100 atoms): 120 to 291 s each on 16 vCPUs (AMD EPYC).", "r²SCAN optical spectrum in VASP, 4 runs (100 atoms): 714 to 886 s each on 16 vCPUs (AMD EPYC).", "r²SCAN response to a field in VASP, with no result, 2 runs: 98 to 108 s each on 16 vCPUs (AMD EPYC)."]}